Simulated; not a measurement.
{"series": "Permittivity and gap: perovskite BaZrO₃, as a (111) film under biaxial strain", "what_changes": "the strain", "about": "These values are gathered from the members' own records, and the series may have further members that aren't given here. A pair of members is compared in the methods that have both. The methods disagree on it if two put it in opposite orders, each by more than any stated margin, and it's otherwise too close to tell if one is within that margin. Signs are counted likewise. A percentage is null where the mean size is within the margin. Agreement between methods doesn't show that they're right.", "quantities": [{"quantity": "1000 over the static permittivity normal to the film", "methods_and_checks": ["DFT in VASP at 0 K, in small ordered cells, from structures that the learned potential PET-MAD proposed. Each functional has its own relaxations. A ferroelectric cell's permittivity is that of one frozen domain. So a dopant or strain that makes it more polar can lower it here, and yet raise it at room temperature, by bringing the Curie point nearer. No such permittivity has a check against measurements. Of the checks against measurements that bear on such cells, r²SCAN+rVV10 passed 2 and missed 1, as the members' records say."], "members": [{"member": "−2%", "note": "Its own record lists a doubt.", "r²SCAN+rVV10": 22.3, "PBEsol": 20.8, "LDA": 23.2}, {"member": "0%", "note": "Its own record lists a doubt.", "r²SCAN+rVV10": 20.7, "PBEsol": 18.6, "LDA": 20.9}, {"member": "+2%", "r²SCAN+rVV10": 20.1, "PBEsol": 16.0, "LDA": 18.3}], "agreement": {"margin": 0.4, "all methods": {"on_each_member's_sign": {"agree": 3, "disagree": 0}, "on_each_pair's_order": {"agree": 3, "disagree": 0}}, "PBEsol against r²SCAN+rVV10": {"on_each_member's_sign": {"agree": 3, "disagree": 0}, "on_each_pair's_order": {"agree": 3, "disagree": 0}, "mean_difference": -2.57, "mean_absolute_difference_as_percent_of_the_mean_size": 12.2, "mean_absolute_difference_in_changes_between_members_as_percent_of_their_mean_size": 118.2}, "LDA against r²SCAN+rVV10": {"on_each_member's_sign": {"agree": 3, "disagree": 0}, "on_each_pair's_order": {"agree": 3, "disagree": 0}, "mean_difference": -0.233, "mean_absolute_difference_as_percent_of_the_mean_size": 4.6, "mean_absolute_difference_in_changes_between_members_as_percent_of_their_mean_size": 122.7}}}, {"quantity": "1000 over the mean static permittivity", "methods_and_checks": ["DFT in VASP at 0 K, in small ordered cells, from structures that the learned potential PET-MAD proposed. Each functional has its own relaxations. A ferroelectric cell's permittivity is that of one frozen domain. So a dopant or strain that makes it more polar can lower it here, and yet raise it at room temperature, by bringing the Curie point nearer. No such permittivity has a check against measurements. Of the checks against measurements that bear on such cells, r²SCAN+rVV10 passed 2 and missed 1, as the members' records say."], "members": [{"member": "−2%", "note": "Its own record lists a doubt.", "r²SCAN+rVV10": 24.9, "PBEsol": 22.3, "LDA": 24.2}, {"member": "0%", "note": "Its own record lists a doubt.", "r²SCAN+rVV10": 20.5, "PBEsol": 17.9, "LDA": 20.4}, {"member": "+2%", "r²SCAN+rVV10": 16.0, "PBEsol": 13.9, "LDA": 17.5}], "agreement": {"margin": 0.4, "all methods": {"on_each_member's_sign": {"agree": 3, "disagree": 0}, "on_each_pair's_order": {"agree": 3, "disagree": 0}}, "PBEsol against r²SCAN+rVV10": {"on_each_member's_sign": {"agree": 3, "disagree": 0}, "on_each_pair's_order": {"agree": 3, "disagree": 0}, "mean_difference": -2.43, "mean_absolute_difference_as_percent_of_the_mean_size": 11.9, "mean_absolute_difference_in_changes_between_members_as_percent_of_their_mean_size": 5.6}, "LDA against r²SCAN+rVV10": {"on_each_member's_sign": {"agree": 3, "disagree": 0}, "on_each_pair's_order": {"agree": 3, "disagree": 0}, "mean_difference": 0.233, "mean_absolute_difference_as_percent_of_the_mean_size": 3.7, "mean_absolute_difference_in_changes_between_members_as_percent_of_their_mean_size": 24.7}}}, {"quantity": "the permittivity between fields of ±1 MV/cm normal to the film", "methods_and_checks": ["DFT in VASP at 0 K, in small ordered cells, from structures that the learned potential PET-MAD proposed. Each functional has its own relaxations. For such cells it has no check against measurements."], "members": [{"member": "−2%", "note": "Its own record lists a doubt.", "r²SCAN+rVV10": 44.6, "PBEsol": 48.0, "LDA": 42.8}, {"member": "0%", "note": "Its own record lists a doubt.", "r²SCAN+rVV10": 48.6, "PBEsol": 54.7, "LDA": 47.7}, {"member": "+2%", "r²SCAN+rVV10": 49.5, "PBEsol": 61.9, "LDA": 53.8}], "agreement": {"margin": 1.5, "all methods": {"on_each_member's_sign": {"agree": 3, "disagree": 0}, "on_each_pair's_order": {"agree": 2, "disagree": 0, "too_close_to_tell": 1}}, "PBEsol against r²SCAN+rVV10": {"on_each_member's_sign": {"agree": 3, "disagree": 0}, "on_each_pair's_order": {"agree": 2, "disagree": 0, "too_close_to_tell": 1}, "mean_difference": 7.3, "mean_absolute_difference_as_percent_of_the_mean_size": 15.3, "mean_absolute_difference_in_changes_between_members_as_percent_of_their_mean_size": 183.7}, "LDA against r²SCAN+rVV10": {"on_each_member's_sign": {"agree": 3, "disagree": 0}, "on_each_pair's_order": {"agree": 2, "disagree": 0, "too_close_to_tell": 1}, "mean_difference": 0.533, "mean_absolute_difference_as_percent_of_the_mean_size": 4.9, "mean_absolute_difference_in_changes_between_members_as_percent_of_their_mean_size": 124.5}}}, {"quantity": "the gap, in eV", "methods_and_checks": ["DFT in VASP at 0 K, in small ordered cells, from structures that the learned potential PET-MAD proposed. Each functional has its own relaxations, but for the hybrids and any G₀W₀, which are on the r²SCAN+rVV10 structures. Of the checks against measurements that bear on such cells, HSE06 passed 1 and missed none, as the members' records say."], "members": [{"member": "−2%", "note": "Its own record lists a doubt.", "r²SCAN+rVV10": 3.74, "PBEsol": 3.24, "LDA": 3.26, "HSE06": 4.74, "dielectric-dependent hybrid": 5.06}, {"member": "0%", "note": "Its own record lists a doubt.", "r²SCAN+rVV10": 3.74, "PBEsol": 3.25, "LDA": 3.28, "HSE06": 4.75, "dielectric-dependent hybrid": 5.07}, {"member": "+2%", "r²SCAN+rVV10": 3.47, "PBEsol": 3.03, "LDA": 3.08, "HSE06": 4.47, "dielectric-dependent hybrid": 4.78}], "agreement": {"margin": 0.02, "all methods": {"on_each_member's_sign": {"agree": 3, "disagree": 0}, "on_each_pair's_order": {"agree": 2, "disagree": 0, "too_close_to_tell": 1}}, "PBEsol against r²SCAN+rVV10": {"on_each_member's_sign": {"agree": 3, "disagree": 0}, "on_each_pair's_order": {"agree": 2, "disagree": 0, "too_close_to_tell": 1}, "mean_difference": -0.477, "mean_absolute_difference_as_percent_of_the_mean_size": 13.1, "mean_absolute_difference_in_changes_between_members_as_percent_of_their_mean_size": 22.2}, "LDA against r²SCAN+rVV10": {"on_each_member's_sign": {"agree": 3, "disagree": 0}, "on_each_pair's_order": {"agree": 2, "disagree": 0, "too_close_to_tell": 1}, "mean_difference": -0.443, "mean_absolute_difference_as_percent_of_the_mean_size": 12.1, "mean_absolute_difference_in_changes_between_members_as_percent_of_their_mean_size": 33.3}, "HSE06 against r²SCAN+rVV10": {"on_each_member's_sign": {"agree": 3, "disagree": 0}, "on_each_pair's_order": {"agree": 2, "disagree": 0, "too_close_to_tell": 1}, "mean_difference": 1.0, "mean_absolute_difference_as_percent_of_the_mean_size": 27.5, "mean_absolute_difference_in_changes_between_members_as_percent_of_their_mean_size": 3.7}, "dielectric-dependent hybrid against r²SCAN+rVV10": {"on_each_member's_sign": {"agree": 3, "disagree": 0}, "on_each_pair's_order": {"agree": 2, "disagree": 0, "too_close_to_tell": 1}, "mean_difference": 1.32, "mean_absolute_difference_as_percent_of_the_mean_size": 36.2, "mean_absolute_difference_in_changes_between_members_as_percent_of_their_mean_size": 7.4}}}]}